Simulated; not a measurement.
{"formula": "Ba3Er2P4S16", "space_group": "Pbcn", "property": "relaxed structure and ground state", "method": {"name": "RPBE", "program": "our DFT code", "in_general": "The crystal is relaxed with density functional theory in our DFT code, a plane-wave PAW code, using RPBE, a GGA functional, with spin. DFT starts from a learned potential's guess (PET-MAD or PET-OMat) where that lies near the starting structure, and from the starting structure too where the guess goes far. A few collinear magnetic orders are tried wherever a moment survives, and the relaxation keeps the starting symmetry unless such an order lowers it. All this is at 0 K, for perfectly ordered crystals, without zero-point energy, spin–orbit coupling, a Hubbard U or long-range dispersion forces.", "caveats": ["Holding 4f in the core can leave false steps in formation energy against La and Lu, which keep it in the valence. We haven't measured them in RPBE. A frozen 4f shell overstates the lanthanides' contraction. In our r²SCAN tests against measured cells, insulators' volumes were typically 2% too large with Pr or Nd and 1 to 2% too small with Dy to Tm, against 0.5% too large with Y, La or Lu.", "Our PAW files hold the 4f electrons of Er in the core, as those of a trivalent ion, so its 4f moments and levels are left out unless a method treats that shell by name."]}, "notes": ["Er is calculated as trivalent, with its 4f electrons held in the core, so their moment and levels are left out. Its PAW file is pslibrary's, regenerated by Quantum ESPRESSO 7.5's atomic code with an added f projector that was set by agreement with VASP.", "Holding 4f in the core can leave false steps in formation energy against La and Lu, which keep it in the valence. We haven't measured them in RPBE. A frozen 4f shell overstates the lanthanides' contraction. In our r²SCAN tests against measured cells, insulators' volumes were typically 2% too large with Pr or Nd and 1 to 2% too small with Dy to Tm, against 0.5% too large with Y, La or Lu."], "structure": {"cell": {"a": 19.952, "b": 10.638, "c": 12.999}, "sites": [["Ba", "4c", 0, 0.1087, 0.25], ["Ba", "8d", 0.2252, 0.2053, 0.5899], ["Er", "8d", 0.072, 0.3748, 0.8859], ["P", "8d", 0.1001, 0.4949, 0.1401], ["P", "8d", 0.1313, 0.072, 0.9461], ["S", "8d", 0.0174, 0.3883, 0.097], ["S", "8d", 0.0339, 0.1265, 0.9135], ["S", "8d", 0.0663, 0.3247, 0.67], ["S", "8d", 0.15, 0.0737, 0.1035], ["S", "8d", 0.1488, 0.1017, 0.3858], ["S", "8d", 0.1476, 0.4366, 0.2689], ["S", "8d", 0.163, 0.4963, 0.5149], ["S", "8d", 0.1877, 0.2175, 0.88]], "relaxed_in": "RPBE", "starting_structure": "a measured one from the Crystallography Open Database", "before_relaxation": {"space_group": "Pbcn", "cell": {"a": 19.078, "b": 10.241, "c": 12.568}, "sites": [["Ba", "4c", 0, 0.1194, 0.25], ["Ba", "8d", 0.2274, 0.2111, 0.6118], ["Er", "8d", 0.0734, 0.3715, 0.8872], ["P", "8d", 0.1023, 0.4947, 0.1401], ["P", "8d", 0.1311, 0.062, 0.9516], ["S", "8d", 0.0155, 0.3874, 0.0987], ["S", "8d", 0.0315, 0.1196, 0.9151], ["S", "8d", 0.0689, 0.3196, 0.6696], ["S", "8d", 0.1469, 0.0697, 0.1135], ["S", "8d", 0.15, 0.1176, 0.3943], ["S", "8d", 0.1518, 0.4326, 0.2702], ["S", "8d", 0.1676, 0.4948, 0.5137], ["S", "8d", 0.192, 0.2083, 0.8853]]}}, "values": {"volume_Å3_per_atom": 27.59, "density_g_per_cm3": 3.33, "formation_energy_eV_per_atom": -1.126, "band_gap_eV": 2.53, "least_direct_gap_eV": 2.53, "magnetic_order_without_4f_moments": "none"}, "measured": ["The calculation began from the structure of COD 4000671 (Klawitter et al., Chemistry of Materials, 2005, doi:10.1021/cm051860n)."], "notes_on_the_results": {"notes": ["Relaxed Ba₃Er₂P₄S₁₆: space group Pbcn, 100 atoms in the primitive cell, 27.59 Å³ per atom, 3.33 g/cm³", "Neighbours: Ba1 has 8 S at 3.35 to 3.60 Å [distorted BaS₈ cube]. Ba2 has 9 S at 3.25 to 3.85 Å. Er has 8 S at 2.77 to 3.10 Å. P1 and P2 have 4 S at 2.02 to 2.10 Å. S1 and S3 have 1 P at 2.07 to 2.08 Å, 2 Er at 2.86 to 3.10 Å and 1 Ba at 3.57 to 3.60 Å. S2 has 1 P at 2.07 Å, 1 Er at 2.77 Å and 1 Ba at 3.35 Å. S4 has 1 P at 2.08 Å and 3 Ba (1 at 3.33, 1 at 3.43 and 1 at 3.57 Å). S5 has 1 P at 2.04 Å and 2 Ba at 3.25 and 3.46 Å. S6 has 1 P at 2.02 Å, 1 Er at 2.93 Å and 1 Ba at 3.76 Å. S7 has 1 P at 2.06 Å, 1 Er at 2.83 Å and 2 Ba at 3.30 and 3.47 Å. S8 has 1 P at 2.10 Å, 1 Er at 2.85 Å and 2 Ba at 3.34 and 3.85 Å. The shortest Ba–P distance is 3.96 Å.", "Formation energy: −1.126 eV per atom, from bcc Ba (space group Im-3m), hcp Er (space group P6_3/mmc), black P (space group Cmce; measured enthalpies usually start from red P or else from white P, which lies higher) and orthorhombic S₈ (space group Fddd).", "Magnetism: no moments survive from a start with parallel spins. Er's 4f moment is left out, since its 4f electrons are held in the core.", "Band gap (RPBE): 2.53 eV, direct, at a point near k = (0, 0, 0.11). Here k is in the reciprocal axes of the conventional cell."]}, "run_times": {"this_calculation": ["The learned potential PET-OMat, first guess at the structure, which DFT may not use (100 atoms): 16 s on 4 vCPUs (AMD EPYC).", "Our DFT code, RPBE single point, 2 runs (100 atoms): 2.9 min (4 k-points, spin-polarised) and 5.0 min (18 k-points) on 16 vCPUs (Intel Xeon).", "Our DFT code, RPBE relaxation (100 atoms, 4 k-points, 10 steps): 13 min on 16 vCPUs (Intel Xeon).", "Our DFT code, RPBE single point with band energies, 3 runs (100 atoms, 4 k-points): from 5.1 min (bands at 8 k-points) to 6.0 min (bands at 19 k-points) on 16 vCPUs (Intel Xeon), summing to 16 min.", "Together these used 10 vCPU-hours."]}}